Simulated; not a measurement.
{"formula": "Ba4Pd", "space_group": "P2/m", "property": "electric field gradients and quadrupole couplings", "method": {"name": "r²SCAN+rVV10", "program": "our DFT code", "known_error": "In our tests on 74 crystals, none a known magnet or with a U, 83 quadrupole couplings lay typically 10% from the measured ones, but small ones can be far off, and in four salts with nearly degenerate d orbitals Fe's Mössbauer splittings were mostly 1.6 to 3 times too large."}, "notes": ["The gradients are for atoms at rest. Vzz is the tensor's principal value of largest size. A coupling is the size of eQVzz/h, for the isotope's tabulated quadrupole moment Q (Stone, IAEA, INDC(NDS)-0833, 2021). A site's number counts its element's sites in the structure's order.", "The gradient at Pd is what is left of large parts that cancel. In our repeats of gradients over 0.3 × 10²¹ V/m² that passed our other checks, our DFT code's and VASP's sizes differed by over a quarter at 3 of 36 sites of Pd and 12 of 55 of Pt.", "The gradients are those of the magnetic state, whose order, uneven filling of the orbitals or slight distortion can give a site a gradient or an asymmetry that the structure's symmetry forbids. Where it makes a site's atoms differ, the largest is given. An NQR line leaves out the hyperfine field of that order, which would split it.", "The remaining notes are on the crystal's structure and ground state.", "r²SCAN+rVV10 can give a metal moments that are too large, or that the real one lacks, and can choose the wrong order."], "caution": "Some of these results are doubtful; see the notes after them.", "structure": {"cell": {"a": 7.475, "b": 4.728, "c": 7.491, "beta": 97.2}, "sites": [["Ba", "2m", 0.266, 0, 0.7125], ["Ba", "2n", 0.224, 0.5, 0.1991], ["Pd", "1a", 0, 0, 0]], "relaxed_in": "r²SCAN+rVV10", "starting_structure": "a calculated one from the Open Quantum Materials Database"}, "values": {"sites": {"Ba1": {"Vzz_1e21_V_per_m2": -2.73, "asymmetry": 0.0, "Vzz_axis": "towards a neighbouring Pd", "isotope": "137Ba", "quadrupole_coupling_size_MHz": 15.6, "highest_NQR_line_MHz": 7.78}, "Ba2": {"Vzz_1e21_V_per_m2": -3.28, "asymmetry": 0.51, "Vzz_axis": "along b", "isotope": "137Ba", "quadrupole_coupling_size_MHz": 18.7, "highest_NQR_line_MHz": 9.74}, "Pd": {"Vzz_1e21_V_per_m2": -3.93, "asymmetry": 0.13, "isotope": "105Pd", "quadrupole_coupling_size_MHz": 62.7, "highest_NQR_line_MHz": 18.7}}}, "ground_state": {"method": "r²SCAN+rVV10", "program": "our DFT code", "energy_above_hull_meV_per_atom": 0, "magnetic_order": "ferromagnetic"}, "notes_on_the_results": {"notes": ["At Pd, a coarser mesh of k-points may change the gradient by up to a quarter, or by 0.04 × 10²¹ V/m² where it is small."]}, "run_times": {"this_property": ["Our DFT code, r²SCAN+rVV10 single point with electric field gradients, 2 runs (5 atoms, spin-polarised): 12 min (720 k-points) and 21 min (1,512 k-points) on 16 vCPUs (AMD EPYC)."]}}